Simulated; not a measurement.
{"property": "adsorption energy", "adsorbate": "SiH2I2", "adsorbate_name": "diiodosilane", "adsorbate_formula": "H2I2Si", "surface": "bare β-Ga₂O₃(010)", "series": ["Adsorption of the disubstituted silanes, SiH2X2, on bare β-Ga₂O₃(010), changing the group X", "Adsorption of SiH2I2 on bare oxides, changing the oxide", "Adsorption of SiH2I2 on β-Ga₂O₃(010), changing how the surface is ended"], "definition": "The energy of the slab with one adsorbate, less those of the relaxed clean slab and the free adsorbate, so that a negative one means binding. It has no zero-point, thermal or spin–orbit term.", "method": "Plane-wave PAW DFT, with a dipole correction and Gaussian smearing of 0.01 eV, extrapolated to none. r²SCAN+rVV10 relaxed the slabs at a cutoff of 570 eV with the Γ point. rev-vdW-DF2, RPBE-D3, HSE06-D3 and ωB97M-V are self-consistent single points on those structures, at 510 eV (570 for ωB97M-V). D3 is the dftd3 library's, with zero damping for RPBE and Becke–Johnson damping for HSE06. The free adsorbate is in a box, at Γ. The DFT code's cutoffs are the middle of a smooth edge, and its single points have its search for lower electronic states. The slab's runs have no spin, and that with the adsorbate was tested for a magnetic state.", "slab": "The slab was cut from the bulk crystal, with 6 planes, of which the lowest 2 are held. Its back is bare and relaxed. Its cell has 48 Ga and 72 O, and one adsorbate on one side, which is 0.73 per nm².", "search": "The learned potential PET-MAD with D3 proposed poses from 80 starts and 48 further moves, and a second search proposed other sites for a product. DFT took a few steps in 14 trials, and went on to relax 3. The search was for the whole molecule, and didn't look for its reactions, whose products may lie much lower. Starts were put in contact, so a barrier may lie between the gas and a structure here.", "known_errors": "Against 25 measured energies of small molecules on bare MgO, TiO₂ and ZnO, r²SCAN+rVV10 passed our check. It missed them by 0.12 eV on average (20% of their mean), always binding too strongly, and changes between like cases by 0.08 eV (23%). The other methods' errors in the energies were 9% in rev-vdW-DF2, 17% in RPBE-D3, 24% in HSE06-D3 and 19% in ωB97M-V. None of those adsorbates had I or Si, so this case counts as unchecked. In 76 adsorptions of molecules on silicon and, less often, its oxide and nitride, mostly weak ones, the mean differences from our values corrected to CCSD(T) were 8% (0.05 eV) for r²SCAN+rVV10, 10% for rev-vdW-DF2, 12% for ωB97M-V, 15% for RPBE-D3 and 17% for HSE06-D3. In 70 random cases, two searches that were at least as thorough as this one differed by over 0.05 eV in five (by up to 1.2 eV, or about 50%), and in a sixth only one of them found a minimum with the molecule whole. So a lower structure is missed in a few per cent or more. In 25 cases, 1.3 to 2 times the area moved the energy by 0.02 eV on average (1%), and 0.19 at most. In 27 cases on nine crystalline faces, a slab half as thick again moved it by 0.01 eV on average (1%) and 0.08 at most, but on rutile TiO₂(110) the thickness moved it by up to 0.3 eV (12%).", "notes": ["The energies here count from a higher, metastable form."], "doubts": ["Some of these results are doubtful; see the notes after them."], "adsorption_energy_eV": {"r²SCAN+rVV10": -1.98, "rev-vdW-DF2": -1.65, "RPBE-D3": -1.41, "HSE06-D3": -2.18, "ωB97M-V": -2.01}, "agreement": "The 5 functionals agree on the sign. They span 0.77 eV, or 39% of r²SCAN+rVV10's value.", "lower_product_from_another_start": {"about": "So in r²SCAN+rVV10 the whole adsorbate is at best metastable. The barrier to this wasn't calculated and may be high, and other products may lie lower.", "binding": "It is split into SiH2 (bonded to the surface's O) and 2 × I (bonded to the surface's Ga). Within the adsorbate 2 I–Si bonds opened. Within the slab 2 Ga–O bonds opened and 1 Ga–O bond formed.", "energy_from_the_same_zero_eV": {"r²SCAN+rVV10": -5.1, "rev-vdW-DF2": -4.56, "RPBE-D3": -4.32, "HSE06-D3": -5.38, "ωB97M-V": -5.18}}, "in_r²SCAN+rVV10": {"geometry": {"about": "A bond here is a distance within 0.4 Å of the sum of two covalent radii, or 0.3 Å with H.", "binding": "Its Si is bonded to 1 O of the surface; 2 of its I are each bonded to 1 Ga of the surface.", "bonds_to_the_surface": {"adsorbate Si (which had bonds to 2 H and 2 I) to surface O (which had bonds to 2 Ga)": {"ang": [1.65], "bond_index_ICOBI": [0.76]}, "adsorbate I (which had bonds to 1 Si) to surface Ga (which had bonds to 4 O)": {"ang": [2.59, 2.82], "bond_index_ICOBI": [0.82, 0.47]}}, "height_of_its_lowest_Si_over_the_outermost_O_ang": 1.76, "its_most_changed_bonds_free_and_adsorbed_ang": {"I–Si": [[2.435, 2.976], [2.435, 2.603]], "Si–H": [[1.475, 1.458], [1.475, 1.467]]}, "largest_move_in_the_slab_but_for_H_ang": {"O": 0.35}, "shortest_distance_to_its_periodic_images_ang": 8.99}, "parts_of_the_energy_eV": {"straining_the_slab": 1.84, "straining_the_adsorbate": 3.11, "joining_the_two_in_those_shapes": -6.93}, "rVV10's_term_within_the_whole_eV": -0.51, "bader_charges_e": {"net_on_the_adsorbate's_atoms": 0.54, "at_its_closest_bonds_before_and_after": {"adsorbate Si (which had bonds to 2 H and 2 I)": [2.51, 2.77], "surface O (which had bonds to 2 Ga)": [-1.23, -1.52], "adsorbate I (which had bonds to 1 Si)": [-0.59, -0.38], "surface Ga (which had bonds to 4 O)": [1.92, 1.78]}}, "dipole_of_the_free_adsorbate_debye": 0.78, "shift_of_the_vacuum_level_on_adsorption_eV": -0.12, "vibrations": {"about": "Harmonic and unscaled. The slab is fixed but for atoms bonded to the adsorbate (unless 6.5 or more times as heavy as their partner), so some modes are partly the slab's. The zero-point change is with all of it fixed. The adsorbed list has only modes with over 12% of their kinetic energy on the adsorbate, so it may lack the Si–O and Ga–I stretching against the surface, in which mostly the slab's lighter atom moves. Modes against the surface are rough, and those under 100 cm⁻¹ aren't listed.", "free_per_cm": [2261, 2242, 929, 792, 664, 497, 395, 326], "adsorbed_per_cm": [2341, 2274, 891, 859, 828, 779, 647, 420, 301, 284, 255, 248, 214, 190, 137, 108], "change_of_zero_point_energy_on_adsorption_eV": 0.05}, "other_relaxed_structures": [{"binding": "Its Si is bonded to 2 O of the surface; 2 of its H are each bonded to 1 Ga of the surface.", "closest_bonds": ["adsorbate Si (which had bonds to 2 H and 2 I) to surface O (which had bonds to 2 Ga), 1.77 Å", "adsorbate Si (which had bonds to 2 H and 2 I) to surface O (which had bonds to 2 Ga), 1.78 Å"], "energy_from_the_same_zero_eV": -1.96}], "structure": {"about": "In Å, from the slab's nearest atom, with z along the outward normal.", "cell_ang": [[11.595, 0.0, 0.0], [-2.913, 11.854, 0.0], [0.0, 0.0, 29.0]], "adsorbate": ["Si -0.19 -0.30 1.62", "H -1.16 0.58 2.25", "H 1.00 -0.88 2.24", "I -1.72 -2.33 2.16", "I 1.25 2.26 2.09"], "nearest_atoms_of_the_slab": ["O 0.00 0.00 0.00", "Ga 0.20 2.10 -0.28", "Ga -2.80 -1.79 -0.38", "O -2.84 -0.01 -0.08", "O -2.92 -3.72 -0.32", "O 2.86 0.02 -0.12", "O 0.15 4.03 -0.34", "O 2.79 4.15 -0.14", "Ga 0.06 -0.97 -1.62", "Ga -1.31 -4.47 -0.49", "O 0.30 -3.96 -0.14", "Ga 3.05 -1.70 -0.51", "O 1.46 2.15 -1.70"]}}, "orbital_levels_from_the_vacuum_eV": {"about": "A thin slab's edges differ from a thick crystal's, and may be those of either face. An empty level within 1.2 eV of the vacuum is left out.", "r²SCAN+rVV10": {"clean_slab_over_the_whole_zone": {"highest_filled": -6.41, "lowest_empty": -4.49}, "free_adsorbate": {"highest_filled": -6.93, "lowest_empty": -2.03}, "with_the_adsorbate_on_the_mesh": {"highest_filled": -6.29, "lowest_empty": -4.3, "shares_of_those_on_the_adsorbate": [0.0, 0.02]}}, "HSE06": {"clean_slab_over_the_whole_zone": {"highest_filled": -7.19, "lowest_empty": -4.08}, "free_adsorbate": {"highest_filled": -7.38, "lowest_empty": -1.9}, "with_the_adsorbate_on_the_mesh": {"highest_filled": -6.81, "lowest_empty": -3.93, "shares_of_those_on_the_adsorbate": [0.86, 0.02]}}}, "notes_on_the_results": {"doubts": ["It counts as whole, but has 1 I–Si bond stretched by over 18%, and so has gone part of the way to a reaction."]}, "runs_below": "They are those on the slab with its adsorbate, and any that ran out of memory. The references' had like inputs, and are left out with their warnings. The first steps were stopped after six on purpose, which the DFT code can call a failure.", "run_times": ["search for poses with the learned potential PET-MAD-S 1.6.0 and D3 (125 atoms): 1,351 s on 16 vCPUs (AMD EPYC).", "r²SCAN+rVV10 first steps from several poses in the DFT code, 4 runs (125 atoms): 295 to 1,519 s each on 8 vCPUs (AMD EPYC, Intel Xeon).", "r²SCAN+rVV10 relaxation, 2 runs (125 atoms): 73 to 161 s each on 8 vCPUs (AMD EPYC).", "relaxations with a learned potential, and not DFT (125 atoms): 30 s on one shared H100.", "r²SCAN+rVV10 forces at displaced structures, for vibrations, in the DFT code (125 atoms): 3,314 s on 8 vCPUs (Intel Xeon).", "r²SCAN+rVV10 single point, 3 runs (125 atoms): 252 to 405 s each on 8 vCPUs (AMD EPYC, Intel Xeon).", "rev-vdW-DF2 and RPBE single points, 2 runs (125 atoms): 137 to 166 s each on 8 vCPUs (Intel Xeon).", "HSE06 single point, 2 runs (125 atoms): 567 to 572 s each on 8 vCPUs (Intel Xeon).", "run in the DFT code that needed more memory, 2 runs: 847 to 1,035 s each on 8 vCPUs (AMD EPYC, Intel Xeon).", "ωB97M-V single point, 2 runs (125 atoms): 670 to 890 s each on 16 vCPUs (AMD EPYC)."]}